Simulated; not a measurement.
{"formula": "C24H26CuO4", "space_group": "P-1", "property": "Bader charges", "method": {"name": "r²SCAN+rVV10, with Bader's analysis of the density", "program": "our DFT code", "known_error": "In our tests on over 100 crystals, our DFT code's and VASP's mean charges of an element differed by 0.01 e in the median, and by about 0.3 e at most, in perchlorates, where our DFT code's match a calculation with all the electrons."}, "notes": ["Sites are numbered by element in the order of the structure's list, and are given only where an element's atoms differ by 0.05 e or more.", "A Bader charge is not an oxidation state: in a salt it's usually smaller, and in an alloy it also counts how the atoms share the space.", "Our own script averages the atoms' charges, and gives any maximum of the density on a bond between two like atoms of a non-metal or metalloid to those atoms.", "The remaining notes are on the crystal's structure and ground state.", "r²SCAN binds monovalent Cu in oxides too weakly against divalent Cu and the metal, by about 0.1 eV for each Cu atom in our test against measurement. So it makes Cu₂O unstable against CuO and Cu, though the real one is stable.", "Without a U, the gap in r²SCAN+rVV10 of a compound with moments on an open d shell can be several times too narrow.", "r²SCAN+rVV10 can choose the wrong magnetic order, or give one to a crystal that really has none."], "caution": "The crystal's structure or ground state is in some doubt; see the notes after the results.", "values": {"mean_charges_e": {"Cu": 1.2, "H": 0.04, "C": 0.1, "O": -1.19}, "charges_of_unlike_sites_e": {"H1": 0.03, "H2": 0.03, "H3": 0.06, "H4": 0.04, "H5": 0.08, "H6": 0.04, "H7": 0.07, "H8": 0.04, "H9": 0.04, "H10": 0.03, "H11": 0.04, "H12": 0.03, "H13": 0.05, "C1": -0.05, "C2": -0.05, "C3": 0.03, "C4": -0.02, "C5": -0.04, "C6": -0.05, "C7": -0.04, "C8": -0.05, "C9": -0.04, "C10": -0.06, "C11": 0.8, "C12": 0.79}, "mean_basin_volumes_Å3": {"Cu": 10.9, "H": 6.6, "C": 9.9, "O": 14.6}}, "structure": {"cell": {"a": 4.783, "b": 9.755, "c": 11.566, "alpha": 112.25, "beta": 99.4, "gamma": 97.11}, "sites": [["Cu", "1a", 0, 0, 0], ["H", "2i", 0.0433, 0.2993, 0.2823], ["H", "2i", 0.0578, 0.3338, 0.1467], ["H", "2i", 0.0948, 0.8486, 0.2957], ["H", "2i", 0.1663, 0.5871, 0.1925], ["H", "2i", 0.1251, 0.9376, 0.7136], ["H", "2i", 0.22, 0.092, 0.5469], ["H", "2i", 0.1744, 0.7241, 0.0561], ["H", "2i", 0.2068, 0.7715, 0.6081], ["H", "2i", 0.3073, 0.5656, 0.9666], ["H", "2i", 0.4053, 0.5588, 0.6095], ["H", "2i", 0.4645, 0.2967, 0.5002], ["H", "2i", 0.4394, 0.9492, 0.6517], ["H", "2i", 0.48, 0.3013, 0.8806], ["C", "2i", 0.0109, 0.2393, 0.6807], ["C", "2i", 0.0263, 0.6128, 0.2595], ["C", "2i", 0.0786, 0.6651, 0.786], ["C", "2i", 0.1136, 0.5042, 0.7163], ["C", "2i", 0.1877, 0.2064, 0.5937], ["C", "2i", 0.2898, 0.4693, 0.6283], ["C", "2i", 0.3248, 0.3218, 0.5671], ["C", "2i", 0.3034, 0.8817, 0.6857], ["C", "2i", 0.3647, 0.7761, 0.8549], ["C", "2i", 0.3709, 0.685, 0.0321], ["C", "2i", 0.4869, 0.222, 0.0282], ["C", "2i", 0.48, 0.8723, 0.8015], ["O", "2i", 0.2366, 0.1434, 0.9638], ["O", "2i", 0.2726, 0.0385, 0.1538]], "relaxed_in": "r²SCAN+rVV10", "starting_structure": "a measured one from the Crystallography Open Database"}, "ground_state": {"method": "r²SCAN+rVV10", "program": "our DFT code", "energy_above_hull_meV_per_atom": 160, "magnetic_order": "ferromagnetic", "kind_of_order_is_decided_in_this_method": false}, "notes_on_the_results": {"notes": ["The remaining notes are on the crystal's structure and ground state.", "Its volume ends 8% smaller than in the measured structure from which it began. The calculation leaves out thermal and zero-point expansion.", "The magnetic order is undecided, since the lowest states are too close to rank with confidence."]}, "run_times": {"this_property": ["Our DFT code, r²SCAN+rVV10 single point with Bader charges (55 atoms, 96 k-points, spin-polarised): 1.8 min on 16 vCPUs (AMD EPYC)."]}}